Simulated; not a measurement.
{"formula": "K3NS2O6·H2O", "space_group": "P-1", "property": "effective masses", "method": {"name": "r²SCAN without spin–orbit coupling or phonons, as the bare bands' conductivity masses, averaged over each edge's carriers at 300 K", "program": "The DFT code and BoltzTraP2 26.3.1", "known_error": "We have no test on bands as narrow as its holes', whose masses depend strongly on the functional, and whose real carriers often hop as small polarons, while in our tests the electrons' masses of 12 semiconductors were 8% off HSE06's."}, "notes": ["A carrier's mass is the harmonic mean over directions.", "The distance to the next band is the least at one k-point, among the states within 0.1 eV of the edge.", "A density-of-states mass gives the effective density of states at 300 K, and can lie under the conductivity mass where a band isn't parabolic.", "Values are capped at 50 mₑ. A heavier mass is only rough, and the interpolation's noise can make it far too light.", "Coordinates of k are in the reciprocal axes of the conventional cell.", "The remaining notes are on the crystal's structure and ground state.", "The gap in r²SCAN is typically 20 to 30% too narrow, by our tests."], "values": {"electron_mass_mₑ": 0.55, "electron_masses_by_direction_mₑ": {"at 18° from the normal to the ac plane": 0.53, "at 23° from a": 0.54, "at 21° from [11−1]": 0.57}, "electron_density_of_states_mass_mₑ": 0.54, "effective_density_of_conduction_states_at_300_K_per_cm3": 1e+19, "conduction_bottom_at": "Γ", "distance_to_the_next_conduction_band_eV": 1.71, "hole_mass_mₑ": 24, "hole_masses_by_direction_mₑ": {"along [101]": 9.1, "at 14° from [10−1]": "over 50", "at 6° from the normal to the ac plane": "over 50"}, "hole_density_of_states_mass_mₑ": 17, "effective_density_of_valence_states_at_300_K_per_cm3": 1.7e+21, "valence_top_at": "zone-boundary point k = (0.5, 0, 0)", "distance_to_the_next_valence_band_eV": 0.01}, "structure": {"cell": {"a": 6.727, "b": 7.881, "c": 8.194, "alpha": 98.49, "beta": 91.01, "gamma": 103.4}, "sites": [["K", "2i", 0.1692, 0.169, 0.4255], ["K", "2i", 0.1839, 0.5537, 0.7601], ["K", "2i", 0.2965, 0.1516, 0.9342], ["N", "2i", 0.2525, 0.6229, 0.1243], ["H", "2i", 0.2719, 0.7962, 0.5253], ["H", "2i", 0.4048, 0.9503, 0.6507], ["S", "2i", 0.1842, 0.8066, 0.1475], ["S", "2i", 0.3547, 0.5611, 0.2777], ["O", "2i", 0.0239, 0.808, 0.2686], ["O", "2i", 0.103, 0.8163, 0.9823], ["O", "2i", 0.2162, 0.5541, 0.4167], ["O", "2i", 0.2652, 0.897, 0.6075], ["O", "2i", 0.3609, 0.9587, 0.1999], ["O", "2i", 0.3805, 0.3838, 0.2141], ["O", "2i", 0.4458, 0.317, 0.6698]], "relaxed_in": "r²SCAN", "starting_structure": "a measured one from the Crystallography Open Database"}, "ground_state": {"method": "r²SCAN", "program": "dft", "energy_above_hull_meV_per_atom": 92, "magnetic_order": "none"}, "notes_on_the_results": {"notes": ["Holes, whose edge lies at the zone-boundary point k = (0.5, 0, 0): 9.13 mₑ along [101], 80 at 14° from [10−1] and 300 at 6° from the normal to the ac plane, with a harmonic mean of 23.9. Their density-of-states mass, with all bands and valleys, is 16.7 mₑ. At the edge's own wavevector, the next band lies 0.15 eV lower. Among the states within 0.1 eV of the edge, that vertical distance falls to about 0.01 eV."]}, "run_times": {"this_property": ["r²SCAN single point with band energies, 5 runs (30 atoms, 24 k-points): from 15 s (bands at 74 k-points) to 75 s (bands at 320 k-points) on 16 vCPUs, summing to 2.7 min.", "BoltzTraP2, band interpolation and Boltzmann transport (30 atoms, 3 bands, 462 irreducible k-points): 5 s on 4 vCPUs (Intel Xeon).", "Together these used 44 vCPU-minutes."]}}